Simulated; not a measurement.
{"formula": "PdCr3Te8", "space_group": "R-3m", "property": "one free layer's structure and bands, and the energy to peel it off the crystal", "method": {"name": "r²SCAN+rVV10", "program": "dft", "known_error": "Layers with moments or a Hubbard U are all but untested against measurement, and in our tests of r²SCAN+rVV10 on others its exfoliation energies lay within the wide scatter of measurements for three crystals and 35% under the one measurement for a fourth, and of gapless layers only graphene has been compared, whose work function it put 0.3 eV too low."}, "notes": ["Energies are for each Å² that the layer has in the crystal.", "The layer's values leave out spin–orbit coupling.", "The free layer keeps the order of spins that it has within the crystal, and no other was tried.", "r²SCAN can give a metal moments that the real one lacks, so the layer's may be false, and so may the bands that it has with them.", "The shortest contact between the crystal's layers is Te–Te.", "The layer was relaxed with about 14 Å of vacuum between its images, keeping its symmetry, and wasn't tested for distortions or unstable vibrations. Its cell is converged to about 0.3% by its stress, with any steps made between relaxations in fixed cells.", "The space group and the ground state are the bulk crystal's, as are the sizes of the errors in the later notes, though their warnings about the method hold for the layer too.", "The remaining notes are on the crystal's structure and ground state.", "r²SCAN+rVV10 can give a metal moments that are too large, or that the real one lacks, and can choose the wrong order."], "caution": "Some of these results are doubtful; see the notes after them.", "values": {"exfoliation_energy_meV_per_Å2": 23.2, "exfoliation_energy_meV_per_atom": 97, "exfoliation_energy_from_a_better_stacking_meV_per_Å2": 26.5, "layer_band_gap_eV": 0.0, "layer_states_at_fermi_level_per_eV_per_atom": 0.28, "layer_work_function_eV": 5.35, "layer_magnetic_order": "ferromagnetic", "layer_net_moment_μB_per_formula_unit": 8.09, "layer_thickness_between_outermost_nuclei_Å": 3.34, "layer_strain_when_freed_percent": -2.7, "layer_spacing_in_the_crystal_Å": 6.37, "shortest_contact_between_layers_Å": 3.91}, "structure": {"free_layer": {"layer_group_in_its_standard_setting": "p-3m1", "cell": {"a": 7.396, "b": 7.396, "gamma": 120.0}, "columns": ["element", "x", "y", "height_Å", "moment_within_its_sphere_μB"], "atoms": [["Pd", 0.0, 0.0, 0.0, 0.05], ["Cr", 0.0, 0.5, 0.0, 2.95], ["Cr", 0.5, 0.0, 0.0, 2.95], ["Cr", 0.5, 0.5, 0.0, 2.95], ["Te", 0.3333, 0.6667, -1.668, -0.14], ["Te", 0.3334, 0.1667, -1.651, -0.1], ["Te", 0.8333, 0.1667, -1.651, -0.1], ["Te", 0.8333, 0.6666, -1.651, -0.1], ["Te", 0.1667, 0.3334, 1.651, -0.1], ["Te", 0.1667, 0.8333, 1.651, -0.1], ["Te", 0.6666, 0.8333, 1.651, -0.1], ["Te", 0.6667, 0.3333, 1.668, -0.14]], "relaxed_in": "r²SCAN+rVV10"}, "bulk_crystal": {"cell": {"a": 7.603, "c": 19.124}, "sites": [["Pd", "3a", 0, 0, 0], ["Cr", "9e", 0.5, 0, 0], ["Te", "6c", 0, 0, 0.251], ["Te", "18h", 0.1661, 0.8339, 0.5847]], "relaxed_in": "r²SCAN+rVV10", "starting_structure": "a calculated one from the Alexandria database"}}, "ground_state": {"method": "r²SCAN+rVV10", "program": "dft", "energy_above_hull_meV_per_atom": 43, "magnetic_order": "ferromagnetic"}, "notes_on_the_results": {"notes": ["By an estimate from runs of rigid layers, the crystal would gain 3.3 meV/Å² by sliding its layers to another stacking."]}, "run_times": {"this_property": ["r²SCAN+rVV10 single point, 10 runs (12 atoms, spin-polarised): from 10 s (64 k-points, cell with vacuum) to 3.0 min (704 k-points) on 16 vCPUs, summing to 11 min.", "r²SCAN+rVV10 relaxation in a fixed cell, 4 runs (12 atoms, 64 k-points, spin-polarised, cell with vacuum): from 12 s (4 steps) to 20 s (5 steps) on 16 vCPUs (AMD EPYC), summing to 65 s.", "r²SCAN+rVV10 single point with band energies (12 atoms, 64 k-points, bands at 51 k-points, spin-polarised, cell with vacuum): 42 s on 16 vCPUs (AMD EPYC).", "Together these used 3.3 vCPU-hours."]}}